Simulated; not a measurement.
{"formula": "CdZnSe2", "space_group": "I-42d", "property": "point defect", "of": {"defect": "N on Se's site"}, "method": {"name": "r²SCAN+rVV10 supercell at one k-point, searched from several starting structures in PBEsol, corrected for its size, and set against HSE06's band edges", "program": "VASP 6.6.1, with our DFT code for the band edges and the permittivity, and pydefect 0.10.1 for the correction", "known_error": "Twenty-four acceptors' levels were 0.26 eV from measured ones on average, and mostly too deep; formation energies were 0.5 eV off for Schottky and Frenkel pairs, nearly all in halides, and a like calculation of neutral oxygen vacancies was 0.8 eV off."}, "notes": ["Charges from +1 to −1 were calculated, in a supercell of 48 atoms whose images lie 11.0 Å apart. There, at one mean-value k-point, away from Γ, VASP relaxed ten defect structures with PBEsol, and then, with r²SCAN+rVV10, the best at each charge that the defect held. A relaxation stops, often at its first step in the second functional, once it is predicted to gain under 4 meV more in the first or 8 meV in the second, and that gain is counted. One that runs out of steps may have up to 50 meV left. The size correction (after Kumagai and Oba) uses a static permittivity of 9.7.", "N₂ is taken as no richer than at 1000 K and 1 bar, and all else is at 0 K.", "Only the nearest neighbours are listed, so longer bonds may be left out.", "The remaining notes are on the crystal's structure and ground state.", "The gap in r²SCAN+rVV10 is typically 20 to 30% too narrow, by our tests."], "structure": {"cell": {"a": 5.895, "c": 11.604}, "sites": [["Cd", "4a", 0, 0, 0], ["Zn", "4b", 0, 0, 0.5], ["Se", "8d", 0.278, 0.25, 0.125]], "relaxed_in": "r²SCAN+rVV10", "starting_structure": "a calculated one from the Alexandria database"}, "values": {"host_band_gap_eV": 1.9, "stable_charges": [0, -1], "transition_levels": [{"charges": "0/-1", "above_valence_band_eV": 0.07, "below_conduction_band_eV": 1.83, "kind": "shallow acceptor"}], "formation_energy_with_fermi_level_at_valence_band_top_eV": {"+1": 3.44, "0": 3.26, "-1": 3.33}, "formation_energy_with_fermi_level_in_mid_gap_eV": 2.38, "growth_for_these_energies": {"favours_the_defect": "most", "chemical_potentials_from_elements_at_0_K_eV": {"N": -1.03, "Se": -1.45}, "in_equilibrium_with": ["elemental Cd", "N₂ gas at 1000 K and 1 bar", "solid CdSe from the Materials Project"]}}, "ground_state": {"method": "r²SCAN+rVV10", "program": "our DFT code", "energy_above_hull_meV_per_atom": 4, "magnetic_order": "none"}, "notes_on_the_results": {"notes": ["Aligned by the mean electrostatic potential, HSE06's valence-band top lies 0.30 eV below r²SCAN+rVV10's, and its conduction-band bottom 0.25 eV above r²SCAN+rVV10's, whose gap is 1.35 eV with the supercell's settings. Unless it is said below, a deep level stays put while those edges move, so its depth changes by that edge's shift.", "The level (0/−1) is shallow: no deeper state of its hole was found by a search that began in PBEsol, and a hydrogen-like model with a calculated band mass of 0.49 free-electron masses binds it by roughly 0.07 eV. No positive state was found to be stable in the gap (though the crossing (+1/−1) lies only 0.06 eV inside the valence band).", "At a charge of −1, it has 2 Zn at 1.94 Å and 2 Cd at 2.20 Å, where Se had 2 Zn at 2.45 Å and 2 Cd at 2.64 Å.", "At a charge of +1 it or the atoms near it can rearrange, but the best such structure that was found misses being stable by 0.18 eV where it comes nearest: it has 2 Zn at 1.99 Å, 1 Se at 1.99 Å and 1 Cd at 2.27 Å, where Se had 2 Zn at 2.45 Å and 2 Cd at 2.64 Å (of which 1 Cd is now 4.31 Å away), and lies 1.1 Å off the site, and one Se atom has moved 0.9 Å towards the defect's site.", "These energies put the crystal 4 meV per atom above its competing phases of other formulas, which is within the functional's error, so it is taken as level with them, which narrows the chemical potentials' range or fixes them."]}, "run_times": {"this_property": ["Our DFT code, r²SCAN single point, 2 runs (8 atoms): 6 s (75 k-points) and 8 s (200 k-points) on 4 vCPUs (AMD EPYC).", "Our DFT code, r²SCAN single point with band energies, 3 runs (8 atoms): from 6 s (75 k-points, bands at 3 k-points) to 10 s (5×5×5 k-mesh, bands at 4 k-points) on 4 vCPUs (AMD EPYC), summing to 26 s.", "Our DFT code, HSE06 single point (8 atoms, 75 k-points): 26 s on 16 vCPUs (AMD EPYC).", "Our DFT code, r²SCAN DFPT Γ-point phonons, permittivity and Born charges with their ground state (8 atoms, 147 k-points, further k-points of its own for the field's response): 54 s on 16 vCPUs (AMD EPYC).", "pydefect, finite-size charge corrections, 10 runs: 2 to 3 s each on 4 vCPUs (AMD EPYC), summing to 23 s.", "Its runs, timed or not, include those on the perfect crystal, and any on an element, but not those behind its hull of competing phases."]}}